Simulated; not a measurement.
{"formula": "Pd2RuTe2", "space_group": "Ibam", "property": "Mössbauer parameters", "of": {"nucleus": "99Ru"}, "method": {"name": "r²SCAN", "program": "dft", "known_error": "In our tests its isomer shifts missed 11 measured ones by 0.06 mm/s on average, of a range of 1.9."}, "notes": ["The parameters are for atoms at rest. Velocities are for the γ ray of 89.4 keV. The coupling is eQVzz, for the excited level's tabulated quadrupole moment Q of +231 mb (Stone, IAEA, INDC(NDS)-0833, 2021).", "The isomer shift is against Ru metal, from the density at the nucleus by a straight line that is fitted to the measured shifts of 11 sites. Four of those are complex ions, which we calculated in salts of our own choice. We haven't compared this nucleus's calculated couplings with measured ones.", "Spin–orbit coupling is left out, which can move the gradients at and beside Te. In our tests it moved some heavy elements' by next to nothing, and Bi's in Bi₂Se₃ by over half."], "values": {"sites": {"Ru": {"isomer_shift_mm_per_s": -0.55, "quadrupole_coupling_mm_per_s": -0.29, "Vzz_1e21_V_per_m2": -3.8, "asymmetry": 0.71, "Vzz_axis": "along c (towards a neighbouring Ru)"}}}, "structure": {"cell": {"a": 6.346, "b": 11.032, "c": 5.571}, "sites": [["Pd", "8j", 0.1323, 0.394, 0], ["Ru", "4a", 0, 0, 0.25], ["Te", "8j", 0.2239, 0.1471, 0]], "relaxed_in": "r²SCAN", "starting_structure": "a calculated one from the Alexandria database"}, "ground_state": {"method": "r²SCAN", "program": "dft", "energy_above_hull_meV_per_atom": 84, "magnetic_order": "none"}, "notes_on_the_results": {"notes": ["By Löwdin's projections, Ru's d orbitals hold 7.55 electrons, and dxy + dx²−y² − (dxz + dyz)/2 − dz² is +0.14, with z along the axis of Vzz. These counts move charge from anions to cations, so they compare only between sites with like neighbours, and to about 0.03 electron. A positive imbalance makes Vzz more positive, but uneven p orbitals, which aren't counted, often outweigh it."]}, "run_times": {"this_property": ["r²SCAN single point with electric field gradients, 2 runs (10 atoms): 14 s (960 k-points) and 22 s (2,025 k-points) on 16 vCPUs (AMD EPYC).", "r²SCAN single point (10 atoms, 576 k-points): 12 s on 16 vCPUs (AMD EPYC).", "Together these used 13 vCPU-minutes."]}}